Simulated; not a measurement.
{"formula": "La2MoO6", "space_group": "I4_1/acd", "property": "point defect", "of": {"defect": "interstitial O"}, "method": {"name": "r²SCAN supercell at one k-point, searched from several starting structures in PBEsol, relaxed in VASP, given its energies by single points in our DFT code, corrected for its size, and set against HSE06's band edges", "program": "VASP 6.6.1 for the supercells' structures, with our DFT code for their energies, our DFT code for the band edges and the permittivity, and pydefect 0.10.1 for the correction", "known_error": "This sort of defect wasn't checked systematically, but donors' levels deeper than 0.1 eV were 0.4 eV from measured ones on average, and anion vacancies' 0.6 eV; formation energies were 0.5 eV off for Schottky and Frenkel pairs, nearly all in halides, and a like calculation of neutral oxygen vacancies was 0.8 eV off. All those tests but the oxygen vacancies' had VASP's energies for the supercells, and not our DFT code's. The cells weren't relaxed again in our DFT code, which would usually change the energies only slightly. A capture's relaxation and emission peak are more sensitive to that."}, "notes": ["Charges from +2 to −2 were calculated, in a supercell of 144 atoms whose images lie 11.6 Å apart. There, at one mean-value k-point, away from Γ, VASP relaxed 16 defect structures with PBEsol, and then, with r²SCAN, the best at each charge that the defect held. A relaxation stops, often at its first step in the second functional, once it is predicted to gain under 4 meV more in the first or 8 meV in the second, and that gain is counted. One that runs out of steps may have up to 50 meV left. The size correction (after Kumagai and Oba) uses a static permittivity of 13.6 to 15.5 by axis.", "The remaining notes are on the crystal's structure and ground state.", "In a wide-gap oxide of Ti, V, Nb, Ta, Mo or W, the gap in r²SCAN is typically 0 to 15% below the measured edge of absorption, by our tests."], "caution": "Some of these results are doubtful; see the notes after them.", "structure": {"origin_choice": 2, "cell": {"a": 5.8, "c": 32.116}, "sites": [["La", "16d", 0, 0.25, 0.0385], ["Mo", "8a", 0, 0.25, 0.375], ["O", "16e", 0.2439, 0, 0.25], ["O", "32g", 0.1667, 0.0816, 0.8398]], "relaxed_in": "r²SCAN", "starting_structure": "a calculated one from the Materials Project"}, "values": {"host_band_gap_eV": 4.0, "stable_charges": [2, 1, 0, -2], "transition_levels": [{"charges": "+2/+1", "above_valence_band_eV": 0.94, "below_conduction_band_eV": 3.06}, {"charges": "+1/0", "above_valence_band_eV": 0.99, "below_conduction_band_eV": 3.01}, {"charges": "0/-2", "above_valence_band_eV": 2.23, "below_conduction_band_eV": 1.78}], "formation_energy_with_fermi_level_at_valence_band_top_eV": {"+2": 0.2, "+1": 1.14, "0": 2.13, "-1": 4.93, "-2": 6.58}, "formation_energy_with_fermi_level_in_mid_gap_eV": 2.13, "growth_for_these_energies": {"favours_the_defect": "most", "chemical_potentials_from_elements_at_0_K_eV": {"O": -1.1}, "in_equilibrium_with": ["O₂ gas at 1000 K and 1 bar"]}, "opposite_growth": {"chemical_potentials_from_elements_at_0_K_eV": {"O": -2.94}, "in_equilibrium_with": ["solid La₄Mo₂O₁₁ from the Materials Project"], "adds_to_formation_energy_eV": 1.85}, "unpaired_electrons": {"+2": 0, "+1": 1, "0": 0, "-2": 0}, "capture_of_a_carrier": {"charge_before": 1, "captures": "electron", "zero_phonon_line_eV": 3.01, "relaxation_energy_eV": 1.33, "mean_phonon_energy_meV": null, "huang_rhys_factor": null, "classical_barrier_to_nonradiative_capture_eV": null, "emission_peak_if_radiative_eV": 1.68, "emission_width_at_300_K_eV": 0.71}}, "ground_state": {"method": "r²SCAN", "program": "our DFT code", "energy_above_hull_meV_per_atom": 0, "magnetic_order": "none"}, "notes_on_the_results": {"notes": ["Aligned by the mean electrostatic potential, HSE06's valence-band top lies 0.62 eV below r²SCAN's, and its conduction-band bottom 0.33 eV above r²SCAN's, whose gap is 3.05 eV with the supercell's settings. Unless it is said below, a deep level stays put while those edges move, so its depth changes by that edge's shift.", "The formation energies and levels are from single points in our DFT code with r²SCAN, at the same k-point, on the structures that VASP relaxed: the perfect cell's and the defect's at charges of +2, +1, 0, −1 and −2. The elements' energies are our DFT code's too, as the chemical potentials are. The structures, the spins, the orbitals that decide which states count and the relaxation that follows a capture are VASP's. So are r²SCAN's own gap and band edges above, and the energy by which the perfect crystal traps a carrier, which therefore compares only roughly with the energies here.", "The level (0/−2) takes more than one electron at once (negative U), and there the charge −1 lies 0.57 eV higher.", "At a charge of −2, it has 1 Mo at 1.82 Å, and 2 O atoms have moved 1.2 Å away from it. At a charge of 0, it has 1 O at 1.49 Å. At a charge of +1, with one unpaired electron and 77% of the atoms' spin on two O, it has 1 O at 1.43 Å. At a charge of +2, it has 2 O at 1.48 Å.", "From its element at 0 K, whatever else that would form, it costs 1.10 eV less.", "At a charge of +1 the defect can capture an electron from the conduction-band bottom, which frees 3.01 eV. The atoms then move, and give 1.33 eV to phonons, so the emission peaks at 1.68 eV. Of that relaxation, 0.24 eV is the correction for the cell's size, mostly for the ions' polarisation beyond it. The motion and its forces are only those within the cell. By the forces that set off that motion, the phonons' mean energy is 53 meV, and so the Huang–Rhys factor is 25. That makes the band 0.62 eV wide at half its height in the cold, and 0.71 eV at 300 K. The two states' parabolas cross 0.53 eV up, which is the classical barrier to capture without light. Any error in HSE06's gap passes into these energies. The atoms' path between the two charges isn't known, so the phonons' energy, the Huang–Rhys factor and the barrier can't be trusted. The electron is taken from its band's edge, though by this method it first traps itself in this crystal, by 0.80 eV, which would lower the zero-phonon line by as much. In our tests in GaN, this method's emission peaks were 0.15 to 0.9 eV too low.", "O₂ is taken as no richer than at 1000 K and 1 bar, and all else is at 0 K. With the Fermi level less than 0.71 eV below the conduction-band bottom its energy is below zero, so it would form until it had pushed the Fermi level back.", "The charge +1 is stable by only 0.03 eV, which is within this method's error, so it may not be stable at all. Each charge's spin was chosen at a k-point that splits degenerate levels, and in PBEsol unless another came close there, so a higher one may be the true one. Only its likeliest places were calculated, so a lower one may have been missed. Only the nearest neighbours are listed, so longer bonds may be left out. In such a compound of Mo, HSE06's gap may be too wide as well as too narrow, and the levels' depths err with it. The edges' error also passes into the formation energies of charged states, and of those with a shallow or localised carrier."]}, "run_times": {"this_property": ["Our DFT code, r²SCAN single point, 7 runs: from 23 s (36 atoms, 25 k-points) to 9.8 min (145 atoms, 1 k-point, spin-polarised, charged cell) on 4 vCPUs, summing to 32 min.", "Our DFT code, HSE06 single point with band energies (36 atoms, 25 k-points, bands at 3 k-points): 5.9 min on 16 vCPUs (AMD EPYC).", "Our DFT code, r²SCAN single point with band energies (36 atoms, 49 k-points, bands at 4 k-points): 15 s on 16 vCPUs (AMD EPYC).", "Our DFT code, r²SCAN DFPT Γ-point phonons, permittivity and Born charges with their ground state (36 atoms, 25 k-points, further k-points of its own for the field's response): 2.3 min on 16 vCPUs (AMD EPYC).", "pydefect, finite-size charge corrections, 16 runs: 2 to 4 s each on 4 vCPUs, summing to 48 s.", "Its runs, timed or not, include those on the perfect crystal, and any on an element, but not those behind its hull of competing phases."]}}